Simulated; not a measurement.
{"formula": "Y3Al5O12", "space_group": "Ia-3d", "property": "a dopant's or impurity's charge states, levels and formation energy", "of": {"defect": "Pb on Al's site", "site": ["Al", "16a", 0, 0, 0]}, "series": ["Guests on Al's site in Y3Al5O12 (Ia-3d)", "Pb on Al's site in different crystals"], "results": {"r²SCAN": {"method": {"name": "r²SCAN supercell at one k-point, searched from several starting structures in PBEsol, corrected for its size, and set against HSE06's band edges, with the energies of the states that are stable or nearly so from a larger supercell of 160 atoms", "program": "VASP 6.6.1 for the supercells and the alignment of the band edges, and our DFT code for the host's permittivities, gap in HSE06 and competing phases, with our own scripts for the search, the relaxations and the size correction", "known_error": "As it's run here, 16 levels of single donors were 0.12 eV from measured ones on average, or 39% of their mean depth. It gave no value for 4 more, which may be the harder ones. The tests of the method as it's run here weren't blind: the calculation, and our rules for which values count, were refined after results on those cases had been seen, though nothing was fitted to them. With earlier builds and no larger supercell, a blind test missed our pass mark on 20 donors, whose depths were 0.15 eV from measured ones on average (75% of the mean depth). Formation energies were checked only for 8 interstitial 3d metals in Si, and were 0.43 eV (16%) from measured ones on average, and mostly too low.", "formation_energies": "They are VASP's, all lowered by 0.16 eV, which is our DFT code's difference from it on single points at a charge of +1, each with its own elements. That is because VASP's PAW files here are lighter."}, "values": {"host_band_gap_in_HSE06_eV": 6.25, "stable_charges": [1, -1], "transition_levels": [{"charges": "+1/-1", "above_valence_band_eV": 3.75, "below_conduction_band_eV": 2.5}], "formation_energy_with_fermi_level_at_valence_band_top_eV": {"+1": -1.18, "0": 2.69, "-1": 6.32}, "formation_energy_with_fermi_level_in_mid_gap_eV": 1.95, "growth_for_these_energies": {"favours_the_defect": "most", "chemical_potentials_from_elements_at_0_K_eV": {"Pb": -1.39, "Al": -6.85}, "in_equilibrium_with": ["O₂ gas at 1000 K and 1 bar", "solid PbO from the Materials Project", "solid YAlO₃ from the Materials Project"]}}, "bader_charges": {"method": "Bader's partition of r²SCAN's density in our DFT code, on VASP's structures and spins, in units of e. They are usually much smaller than formal charges.", "by_the_cell's_charge": {"+1": {"guest": 2.25, "atom_that_it_replaces": 2.61, "nearest_neighbours": [{"element": "O", "count": 6, "mean_charge": -1.46, "in_the_perfect_crystal": -1.64}]}, "−1": {"guest": 1.33, "atom_that_it_replaces": 2.61, "nearest_neighbours": [{"element": "O", "count": 6, "mean_charge": -1.54, "in_the_perfect_crystal": -1.64}]}}}, "second_code": {"method": "Our DFT code repeated the stable states in r²SCAN as single points on VASP's structures and spins, with its own PAW files and its own energies of the elements. It then searched each for a lower electronic state, with the spin free and the atoms held. The structures, the band edges, any change in a larger supercell and any hydrogen-like estimate are taken from the first calculation, so those aren't checked.", "levels_above_valence_band": {"(+1/−1)": {"VASP_eV": 3.75, "dft_eV": 3.79, "difference_as_percent_of_the_gap": 0.6}}, "formation_energy_from_the_elements_in_mid_gap": {"VASP_eV": 7.56, "dft_eV": 7.4, "difference_as_percent": -2.1}, "search_by_charge": {"+1": "It found no state more than 0.05 eV lower.", "−1": "It found no state more than 0.05 eV lower."}}, "g0w0": {"method": "Our DFT code ran G₀W₀ from r²SCAN, without spin–orbit coupling, on the host's own cell, with a k-mesh of 2×2×2, and on the defect's closed shells, with the supercell's 80 sites and one k-point. A closed shell's quasiparticle gives the level with the atoms held, and our own code corrects that for the cell's size, taking its charge as a point. VASP's energy of the relaxation that follows is added where an electron leaves, and subtracted where one arrives. A level that takes several electrons at once is the mean of its steps. These levels weren't converged in the cell's size or checked against measurements, and a d or f level can depend strongly on the functional from which G₀W₀ starts.", "host's_gap_eV": 7.38, "levels": {"(+1/−1)": {"r²SCAN's_level_as_percent_of_HSE06's_gap": 60, "G₀W₀'s_level_above_its_valence_band_eV": 4.13, "as_percent_of_its_gap": 56, "steps": [{"from_charge": 1, "to_charge": 0, "G₀W₀'s_level_with_the_atoms_held_eV": 5.87, "r²SCAN's_relaxation_energy_eV": 1.5, "change_in_a_larger_supercell_eV": -0.06}, {"from_charge": -1, "to_charge": 0, "G₀W₀'s_level_with_the_atoms_held_eV": 2.94, "r²SCAN's_relaxation_energy_eV": 1.17, "change_in_a_larger_supercell_eV": -0.17}]}}}}, "HSE06": {"method": {"name": "HSE06 supercell at one k-point, with the atoms relaxed from where r²SCAN left them after a search in PBEsol, and corrected for its size, with r²SCAN's changes of energy in a larger supercell of 160 atoms", "program": "Our DFT code, after the semilocal runs in VASP 6.6.1, with our own scripts for the search, the relaxations and the size correction", "known_error": "As it's run here, 19 levels of single donors were 0.10 eV from measured ones on average, or 32% of their mean depth. It gave no value for 1 more, which may be the harder ones. The tests of the method as it's run here weren't blind: the calculation, and our rules for which values count, were refined after results on those cases had been seen, though nothing was fitted to them. With an earlier build of VASP, no larger supercell and the atoms held, a blind test missed our pass mark on 20 donors, whose depths were 0.13 eV from measured ones on average (59% of the mean depth)."}, "values": {"host_band_gap_eV": 6.28, "stable_charges": [1, -1], "transition_levels": [{"charges": "+1/-1", "above_valence_band_eV": 3.77, "below_conduction_band_eV": 2.51}]}}, "DD-RSH-CAM": {"method": {"name": "DD-RSH-CAM supercell at one k-point, with the atoms relaxed from where r²SCAN left them after a search in PBEsol, and corrected for its size, with r²SCAN's changes of energy in a larger supercell of 160 atoms", "program": "Our DFT code, after the semilocal runs in VASP 6.6.1, with our own scripts for the search, the relaxations and the size correction", "known_error": "As it's run here, 20 levels of single donors were 0.15 eV from measured ones on average, or 50% of their mean depth, and mostly too deep. The tests of the method as it's run here weren't blind: the calculation, and our rules for which values count, were refined after results on those cases had been seen, though nothing was fitted to them. With an earlier build of VASP, no larger supercell and the atoms held, a blind test missed our pass mark on 17 donors, whose depths were 0.19 eV from measured ones on average (79% of the mean depth)."}, "values": {"host_band_gap_eV": 8.08, "stable_charges": [1, -1], "transition_levels": [{"charges": "+1/-1", "above_valence_band_eV": 5.08, "below_conduction_band_eV": 3.0}]}}}, "formation_energy_from_the_elements_in_mid_gap": {"about": "The guest comes from its element at 0 K, and any atom that it replaces returns to its own, so no compound limits their chemical potentials. The Fermi level is in the middle of HSE06's gap, and each method has its own lowest charge there. The elements have r²SCAN's structures and magnetic orders in each method, but for weak moments and moves worth under 0.05 eV, and any change that r²SCAN found in a larger supercell is added in each. Unless it's noted otherwise, the r²SCAN and rev-vdW-DF2 values are VASP's, shifted by our DFT code's difference from it on single points in r²SCAN. The HSE06 value comes from the same code and supercells as its levels, with no dispersion forces. The rev-vdW-DF2 value comes from single points in VASP on r²SCAN's structures and spins, at each charge within 0.5 eV of the lowest in r²SCAN. HSE06's and rev-vdW-DF2's formation energies haven't been checked against measurements.", "r²SCAN": {"program": "VASP, shifted towards our DFT code", "charge": 1, "energy_eV": 7.4}, "HSE06": {"program": "our DFT code", "charge": 1, "energy_eV": 7.49, "by_charge_with_fermi_level_at_valence_band_top_eV": {"+1": 4.35, "−1": 11.9}}, "rev-vdW-DF2": {"program": "VASP, shifted towards our DFT code", "charge": 1, "energy_eV": 7.41}, "agreement": {"on_the_sign": "they agree", "spread_eV": 0.09, "spread_as_percent_of_the_mean_size": 1}}, "explaining_quantities": {"about": "These are for the first supercell, and the charges that came out stable, except those whose energy is only an estimate. Each functional relaxes from the last one's structure, and stops once it's predicted to gain under 8 meV more (16 in r²SCAN, after its first step), so distances may be a few hundredths of an Å off its own minimum, or still the last one's. One k-point can split bonds that should be equal, by as much as 6% for a soft centre in a narrow gap, and so a splitting of that size doesn't show a real distortion. A guest's move off its site may be false too. Orbitals are Kohn–Sham ones at the supercell's one k-point, which misses the band edges, and count from that functional's own valence-band top with no correction for the cell's charge, so they aren't transition levels. The nearest atoms needn't all be bonded.", "host_band_edges_on_r²SCAN's_structure_with_the_mean_potentials_aligned": {"r²SCAN": {"valence_band_top_eV": 0.0, "conduction_band_bottom_eV": 5.12}, "HSE06": {"valence_band_top_eV": -0.83, "conduction_band_bottom_eV": 5.42}}, "host_static_permittivity_in_r²SCAN_principal_values": [11.2, 11.2, 11.2], "r²SCAN": {"moments_and_shares": "within VASP's atomic spheres", "nearest_atoms_of_the_replaced_atom_Å": {"O": [1.92, 1.92, 1.92, 1.92, 1.92, 1.92]}, "by_charge": {"+1": {"nearest_atoms_Å": {"O": [2.11, 2.11, 2.11, 2.12, 2.12, 2.12]}, "guest_off_its_site_Å": 0.01, "largest_move_of_a_host_atom_Å": 0.2, "the_cell's_moment_μB": 0, "highest_filled_orbital": {"eV": -0.16, "percent_on_the_guest": 0}, "lowest_empty_orbital": {"eV": 3.99, "percent_on_the_guest": 40}}, "-1": {"nearest_atoms_Å": {"O": [2.37, 2.37, 2.37, 2.37, 2.37, 2.37]}, "guest_off_its_site_Å": 0.0, "largest_move_of_a_host_atom_Å": 0.47, "the_cell's_moment_μB": 0, "highest_filled_orbital": {"eV": 2.34, "percent_on_the_guest": 33}, "lowest_empty_orbital": {"eV": 5.42, "percent_on_the_guest": 0}}}}, "HSE06": {"moments_and_shares": "Hirshfeld's and Voronoi's, in our DFT code", "nearest_atoms_of_the_replaced_atom_Å": {"O": [1.93, 1.93, 1.92, 1.93, 1.93, 1.93]}, "by_charge": {"+1": {"nearest_atoms_Å": {"O": [2.11, 2.11, 2.11, 2.11, 2.11, 2.11]}, "guest_off_its_site_Å": 0.0, "largest_move_of_a_host_atom_Å": 0.19, "the_cell's_moment_μB": 0, "highest_filled_orbital": {"eV": -0.17, "percent_on_the_guest": 0}, "lowest_empty_orbital": {"eV": 5.29, "percent_on_the_guest": 31}}, "-1": {"nearest_atoms_Å": {"O": [2.35, 2.35, 2.35, 2.35, 2.36, 2.35]}, "guest_off_its_site_Å": 0.0, "largest_move_of_a_host_atom_Å": 0.46, "the_cell's_moment_μB": 0, "highest_filled_orbital": {"eV": 2.79, "percent_on_the_guest": 30}, "lowest_empty_orbital": {"eV": 6.59, "percent_on_the_guest": 0}}}}, "DD-RSH-CAM": {"moments_and_shares": "Hirshfeld's and Voronoi's, in our DFT code", "nearest_atoms_of_the_replaced_atom_Å": {"O": [1.92, 1.92, 1.92, 1.92, 1.92, 1.92]}, "by_charge": {"+1": {"nearest_atoms_Å": {"O": [2.1, 2.1, 2.1, 2.1, 2.1, 2.1]}, "guest_off_its_site_Å": 0.0, "largest_move_of_a_host_atom_Å": 0.18, "the_cell's_moment_μB": 0, "highest_filled_orbital": {"eV": -0.16, "percent_on_the_guest": 1}, "lowest_empty_orbital": {"eV": 7.35, "percent_on_the_guest": 31}}, "-1": {"nearest_atoms_Å": {"O": [2.35, 2.35, 2.35, 2.36, 2.36, 2.36]}, "guest_off_its_site_Å": 0.0, "largest_move_of_a_host_atom_Å": 0.46, "the_cell's_moment_μB": 0, "highest_filled_orbital": {"eV": 3.3, "percent_on_the_guest": 32}, "lowest_empty_orbital": {"eV": 8.39, "percent_on_the_guest": 0}}}}}, "structure": {"host": {"relaxed_in": "r²SCAN", "relaxed_by": "our DFT code", "cell": {"a": 12.01}, "sites": [["Y", "24c", 0.125, 0, 0.25], ["Al", "16a", 0, 0, 0], ["Al", "24d", 0.375, 0, 0.25], ["O", "96h", 0.0307, 0.0504, 0.649]], "starting_structure": "a measured one from the Crystallography Open Database"}, "defect_in_r²SCAN": {"supercell_vectors_Å": [[6.005, 6.005, -6.005], [6.005, 6.005, 6.005], [6.005, -6.005, -6.005]], "the_16_nearest_atoms_from_the_guest_by_charge_Å": {"+1": [["O", -1.95, 0.37, -0.71], ["O", 0.37, -0.71, -1.95], ["O", -0.71, -1.95, 0.37], ["O", 1.96, -0.36, 0.72], ["O", 0.72, 1.96, -0.36], ["O", -0.36, 0.72, 1.96], ["Al", 1.53, 0.01, -3.08], ["Al", -3.08, 1.53, 0.01], ["Al", 0.01, -3.09, 1.53], ["Al", 3.09, -1.52, 0.0], ["Al", 0.0, 3.09, -1.52], ["Al", -1.52, 0.0, 3.1], ["Y", -1.53, -0.03, -3.1], ["Y", -3.1, -1.53, -0.03], ["Y", -0.03, -3.1, -1.53], ["Y", 0.04, 3.11, 1.54]], "-1": [["O", 0.88, 2.16, -0.38], ["O", 0.37, -0.88, -2.16], ["O", -0.38, 0.89, 2.16], ["O", -2.16, 0.37, -0.89], ["O", 2.16, -0.38, 0.88], ["O", -0.89, -2.16, 0.37], ["Y", 0.06, 3.07, 1.51], ["Y", 3.07, 1.52, 0.06], ["Y", -3.08, -1.51, -0.07], ["Y", 1.51, 0.06, 3.08], ["Y", -0.06, -3.08, -1.52], ["Y", -1.52, -0.07, -3.08], ["Al", -1.52, 0.03, 3.14], ["Al", 3.14, -1.52, 0.03], ["Al", 0.03, 3.14, -1.52], ["Al", -0.04, -3.14, 1.52]]}}}, "notes": {"on all the methods": ["Charges from +1 to −1 were calculated, in a supercell of 80 atoms whose images lie 10.4 Å apart. There, at one mean-value k-point, away from Γ, VASP relaxed 41 defect structures with PBEsol, and then, with r²SCAN, the best at each charge that the defect held. A relaxation stops, often at its first step in the second functional, once it is predicted to gain under 4 meV more in the first or 8 meV in the second (16 after its first step), and that gain is counted. One that runs out of steps may have up to 50 meV left. The size correction (after Kumagai and Oba) uses a static permittivity of 11.2. Of the structures in PBEsol, 20 began from random distortions on the reported site, at charges of +1, 0 and −1, and one of these came to no usable end. Where PBEsol left other forms near the best there, the lowest few were relaxed in r²SCAN too. That stage found no clearly lower state that is counted. Each of two sites of Al had its own search through the charges. The numbers here are for the site Al1, on which the defect costs least in r²SCAN, to within 0.05 eV, at a charge of −1.", "Spin–orbit coupling is left out, and could move a level in the 6p shell of Pb by half an eV or more, though hardly one in its 6s shell.", "The levels on the other site are only for information, and are from r²SCAN's energies in the first supercell, counted from HSE06's valence-band top. On Al2 it costs 0.70 eV more in mid-gap, and has (+1/0) at 3.38 eV; (0/−1) at 3.87 eV.", "Only the nearest neighbours are listed, so longer bonds may be left out.", "An element's sites are numbered in the order in which the structure lists them.", "Every value leaves out spin–orbit coupling, which in r²SCAN hardly changes the host's gap.", "The host was relaxed with its symmetry kept. On a coarser k-mesh that both codes took, VASP's gap with the supercell's PAW files differs from our DFT code's in HSE06 by +0.012 eV (+0.2%).", "DD-RSH-CAM's share of exact exchange comes from the electronic permittivity in r²SCAN, and wasn't made self-consistent. Fitted to the screening in the random-phase approximation on r²SCAN's bands, its inverse range is 1.45 Å⁻¹.", "The search can still miss a lower structure. In 91 settled defects of a random sample, twelve further random starting structures at each charge that they held lowered the least energy at some Fermi level by over 0.1 eV in 11, in r²SCAN's first supercell. The median of those falls was 0.4 eV (17% of the gap), and the largest 1.9 eV. Counting unstable charges too, 27 of 424 states fell by over 0.1 eV. This record's values include no such further random structures.", "To scale any error here, 0.1 eV is 1.6% of this crystal's gap in HSE06. The tests and other runs of ours that the methods' notes cite mostly used earlier builds of the programs."], "on r²SCAN": ["Aligned by the mean electrostatic potential, HSE06's valence-band top lies 0.83 eV below r²SCAN's, and its conduction-band bottom 0.31 eV above r²SCAN's, whose gap is 5.12 eV with the supercell's settings. Unless it is said below, a deep level stays put while those edges move, so its depth changes by that edge's shift.", "With r²SCAN, VASP also relaxed the states that are stable or nearly so in a larger supercell, of 160 atoms whose images lie 12.0 Å apart, and corrected them likewise. That changed their energies by −0.04 eV at +1, −0.09 eV at 0 and −0.26 eV at −1. The results include those changes, while the structures and the relaxation that follows a capture are the first cell's. Any other charge takes the change of the nearest one that was repeated. Counting from the valence-band top, the first cell alone gave (+1/−1) at 3.86 eV. A still larger cell might move (+1/−1) by up to as much again, either way.", "The level (+1/−1) takes more than one electron at once (negative U), and there the charge 0 lies 0.12 eV higher.", "At a charge of +1, it has 6 O at 2.11 Å, where Al had 6 O at 1.92 Å. At a charge of −1, it has 6 O at 2.37 Å, where Al had 6 O at 1.92 Å.", "Of that relaxation, 0.40 eV is the correction for the cell's size, mostly for the ions' polarisation beyond it. The motion and its forces are only those within the cell. By the forces that set off that motion, the phonons' mean energy is 64 meV, and so the Huang–Rhys factor is 18. That makes the band 0.64 eV wide at half its height in the cold, and 0.70 eV at 300 K. The two states' parabolas cross 1.3 eV up, which is the classical barrier to capture without light. Any error in HSE06's gap passes into these energies. That isn't among the levels above, since the state at a charge of 0 misses being stable by 0.12 eV where it comes nearest. In that state, with one unpaired electron and 33% of the atoms' spin on one Pb, it has 6 O at 2.25 Å, where Al had 6 O at 1.92 Å. Stiff modes rule the phonons' mean energy, so the Huang–Rhys factor is a lower bound. The hole is taken from its band's edge, though by this method it first traps itself in this crystal, by 0.66 eV, which would lower the zero-phonon line by as much. In our tests of an earlier version of this method in GaN, emission peaks were 0.15 to 0.9 eV too low, or 4 to 26% of its gap.", "O₂ is taken as no richer than at 1000 K and 1 bar, and all else is at 0 K. With the Fermi level less than 1.18 eV above the valence-band top its energy is below zero, so it would form until it had pushed the Fermi level back.", "HSE06 often makes so wide a gap too narrow, by a few tenths of an eV or, in the widest, by over 2 eV, so levels may lie further from one edge or both than is given, and one just inside the true gap may be missed. The edges' error also passes into the formation energies of charged states, and of those with a shallow or localised carrier.", "The chemical potentials rest on energies at 0 K in r²SCAN, by our DFT code, of the elements, the host and any competing phases, each relaxed within its symmetry and searched for lower magnetic states in small cells. Those phases were picked from lists of known and predicted crystals by earlier calculations and learned potentials' estimates, so one may have been missed. Unmeasured cells that seem to be only the host with a little of the guest weren't counted."], "on HSE06": ["Our DFT code then relaxed the perfect cell and three of the defect's structures in HSE06, on the same lattice. The perfect cell's atoms moved by up to 0.01 Å, which gained 0.02 eV, and the defect's structures were given the same moves beforehand. The valence-band top and the gap of 6.28 eV are HSE06's by our DFT code for the crystal's own cell, whose atoms were relaxed likewise, but on a k-mesh and with its symmetry kept. That widened the gap by 0.03 eV.", "At each structure's end our DFT code searched for a lower electronic state, with the net spin free. The atoms were held in that search, so it can miss a state that is lower only once they have moved. For the states that count it found none more than 0.03 eV lower.", "With r²SCAN, VASP also relaxed the states that are stable or nearly so in a larger supercell, of 160 atoms whose images lie 12.0 Å apart, and corrected them likewise. That changed their energies by −0.04 eV at +1, −0.09 eV at 0 and −0.26 eV at −1. HSE06 wasn't run in that cell, and its energies at those charges are given the same changes. A still larger cell might move a level by up to as much again, either way. Any other charge takes the change of the nearest one that was repeated.", "As the Fermi level rises through the gap, the defect's charge goes from +1 to −1. (+1/−1) lies 3.77 eV above the valence-band top and 2.51 eV below the conduction-band bottom. It takes more than one electron at once (negative U), and there the charge 0 lies 0.20 eV higher.", "Counting from the valence-band top, the study from r²SCAN's energies, in HSE06's gap of 6.25 eV on r²SCAN's structure, has (+1/−1) at 3.75 eV.", "At a charge of +1, it has 6 O at 2.11 Å, where Al had 6 O at 1.93 Å. At a charge of −1, it has 6 O at 2.35 Å, where Al had 6 O at 1.93 Å.", "The defect's own relaxation in HSE06 gained 0.01 eV at +1, 0.01 eV at 0 and 0.02 eV at −1.", "The following capture's numbers are only for information, and aren't settled, since one of its two states isn't counted as stable. At a charge of −1 the defect can capture a hole from the valence-band top, which frees 3.58 eV. The atoms then move, by 1.5 amu^½ Å in mass-weighted distance, and give 1.19 eV to phonons, so the emission peaks at 2.38 eV. Of that relaxation, 0.41 eV is the correction for the cell's size, mostly for the ions' polarisation beyond it. The motion and its forces are only those within the cell. By the forces that set off that motion, the phonons' mean energy is 66 meV, and so the Huang–Rhys factor is 18. That makes the band 0.66 eV wide at half its height in the cold, and 0.71 eV at 300 K. The two states' parabolas cross 1.2 eV up, which is the classical barrier to capture without light. Any error in HSE06's gap passes into these energies. This capture is at the level (0/−1), 3.58 eV above the valence-band top and 2.71 eV below the conduction-band bottom. That isn't among the levels above, since the state at a charge of 0 misses being stable by 0.20 eV where it comes nearest. In that state, with one unpaired electron and 31% of the atoms' spin on one Pb, it has 6 O at 2.23 Å, where Al had 6 O at 1.93 Å.", "HSE06 often makes so wide a gap too narrow, by a few tenths of an eV or, in the widest, by over 2 eV, so levels may lie further from one edge or both than is given, and one just inside the true gap may be missed."], "on DD-RSH-CAM": ["Our DFT code then relaxed the perfect cell and three of the defect's structures in DD-RSH-CAM, on the same lattice. The perfect cell's atoms moved by up to 0.02 Å, which gained 0.08 eV, and the defect's structures were given the same moves beforehand. The valence-band top and the gap of 8.08 eV are DD-RSH-CAM's by our DFT code for the crystal's own cell, whose atoms were relaxed likewise, but on a k-mesh and with its symmetry kept. That widened the gap by 0.01 eV. DD-RSH-CAM's share of exact exchange falls from 100% at short range to 29% at long range, which is the inverse of the crystal's electronic permittivity, and is half way between at 0.3 Å.", "At each structure's end our DFT code searched for a lower electronic state, with the net spin free. The atoms were held in that search, so it can miss a state that is lower only once they have moved. For the states that count it found none more than 0.03 eV lower.", "With r²SCAN, VASP also relaxed the states that are stable or nearly so in a larger supercell, of 160 atoms whose images lie 12.0 Å apart, and corrected them likewise. That changed their energies by −0.04 eV at +1, −0.09 eV at 0 and −0.26 eV at −1. DD-RSH-CAM wasn't run in that cell, and its energies at those charges are given the same changes. A still larger cell might move a level by up to as much again, either way. Any other charge takes the change of the nearest one that was repeated.", "As the Fermi level rises through the gap, the defect's charge goes from +1 to −1. (+1/−1) lies 5.08 eV above the valence-band top and 3.00 eV below the conduction-band bottom. It takes more than one electron at once (negative U), and there the charge 0 lies 0.25 eV higher.", "Counting from the valence-band top, the study from r²SCAN's energies, in HSE06's gap of 6.3 eV, has (+1/−1) at 3.75 eV. That puts (+1/−1) 2.50 eV below HSE06's conduction-band bottom.", "At a charge of +1, it has 6 O at 2.10 Å, where Al had 6 O at 1.92 Å. At a charge of −1, it has 6 O at 2.35 Å, where Al had 6 O at 1.92 Å.", "The defect's own relaxation in DD-RSH-CAM gained 0.04 eV at +1, 0.03 eV at 0 and 0.03 eV at −1.", "The following capture's numbers are only for information, and aren't settled, since one of its two states isn't counted as stable. At a charge of −1 the defect can capture a hole from the valence-band top, which frees 4.83 eV. The atoms then move, by 1.6 amu^½ Å in mass-weighted distance, and give 1.32 eV to phonons, so the emission peaks at 3.50 eV. Of that relaxation, 0.42 eV is the correction for the cell's size, mostly for the ions' polarisation beyond it. The motion and its forces are only those within the cell. By the forces that set off that motion, the phonons' mean energy is 67 meV, and so the Huang–Rhys factor is 20. That makes the band 0.70 eV wide at half its height in the cold, and 0.75 eV at 300 K. The two states' parabolas cross 2.3 eV up, which is the classical barrier to capture without light. Any error in DD-RSH-CAM's gap passes into these energies. This capture is at the level (0/−1), 4.83 eV above the valence-band top and 3.25 eV below the conduction-band bottom. That isn't among the levels above, since the state at a charge of 0 misses being stable by 0.25 eV where it comes nearest. In that state, with one unpaired electron and 31% of the atoms' spin on one Pb, it has 6 O at 2.23 Å, where Al had 6 O at 1.92 Å.", "In our tests on oxides of Zn, Cd or main-group metals, DD-RSH-CAM's gap was usually wider than the measured one, in nine of them by 0.7 eV on average. So this gap may be too wide, and levels may lie nearer one edge or both than is given."]}, "run_times": ["HSE06 single point, with a search for lower states, in our DFT code, 2 runs (80 atoms): 205 to 780 s each on 8 vCPUs (AMD EPYC, Intel Xeon).", "HSE06 relaxation, with a search for lower states, in our DFT code, 4 runs (80 atoms): 130 to 1,118 s each on 8 vCPUs (AMD EPYC, Intel Xeon).", "HSE06 band edges of the host in our DFT code (80 atoms): 66 s on 16 vCPUs (AMD EPYC).", "HSE06 relaxation of the host's own cell in our DFT code (80 atoms): 94 s on 8 vCPUs (AMD EPYC).", "HSE06 band edges of the host in our DFT code (80 atoms): 434 s on 8 vCPUs (Intel Xeon).", "DD-RSH-CAM single point, with a search for lower states, in our DFT code, 2 runs (80 atoms): 325 to 390 s each on 8 vCPUs (AMD EPYC).", "DD-RSH-CAM relaxation, with a search for lower states, in our DFT code, 4 runs (80 atoms): 237 to 1,924 s each on 8 vCPUs (AMD EPYC, Intel Xeon).", "DD-RSH-CAM band edges of the host in our DFT code (80 atoms): 80 s on 16 vCPUs (AMD EPYC).", "DD-RSH-CAM relaxation of the host's own cell in our DFT code (80 atoms): 570 s on 8 vCPUs (Intel Xeon).", "DD-RSH-CAM band edges of the host in our DFT code (80 atoms): 540 s on 8 vCPUs (Intel Xeon).", "HSE06 single point of a reference in our DFT code, 2 runs (1 atoms): 11 to 18 s each on 8 vCPUs (AMD EPYC).", "r²SCAN single point, with a search for lower states, in our DFT code, 3 runs (80 atoms): 39 to 90 s each on 8 vCPUs (AMD EPYC, Intel Xeon).", "r²SCAN single point of a reference in our DFT code, 2 runs (1 atoms): 3 to 4 s each on 8 vCPUs (AMD EPYC).", "G₀W₀ of the host in our DFT code (80 atoms): 156 s on 16 vCPUs (Intel Xeon).", "G₀W₀ of a doped supercell in our DFT code, 2 runs (80 atoms): 67 to 74 s each on 16 vCPUs (AMD EPYC)."]}